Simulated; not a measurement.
{"title": "H₂O breaking the Si–Ge back bond of (*Ge)₂(*GeH)Si(OH), on Si₀.₅Ge₀.₅(100), with OH on each dimer's Si and H on its Ge, on alternate sides of the row, at site 4", "sort": "cleavage of a back bond", "process": "chemical etching, by neutral molecules or atoms in a vacuum, with no ions, light or solvent", "equation": "(*Ge)₂(*GeH)Si(OH) + H₂O(g) → (*Ge)(*GeH)Si(OH)₂ + *GeH", "notation": "A star marks an atom that is bound to the rest of the solid, a dot a dangling bond, and (g) one molecule or atom in the gas.", "surface": "Si₀.₅Ge₀.₅(100), with OH on each dimer's Si and H on its Ge, on alternate sides of the row.", "molecules": ["H₂O, water"], "series": [{"series": "A molecule breaks one of a surface atom's bonds (the proton's relay: none; the surface: Si₀.₅Ge₀.₅(100), with OH on each dimer's Si and H on its Ge, on alternate sides of the row; the site: 4; the bond: to *Ge (a back bond); the atom's end groups: (OH); the atom's bonds to the solid: 3)", "what_changes": "the etchant", "here": "H₂O"}, {"series": "A molecule breaks one of a surface atom's bonds (the etchant: H₂O; the surface: Si₀.₅Ge₀.₅(100), with OH on each dimer's Si and H on its Ge, on alternate sides of the row; the site: 4; the bond: to *Ge (a back bond); the atom's end groups: (OH); the atom's bonds to the solid: 3)", "what_changes": "the proton's relay", "here": "none"}, {"series": "A molecule breaks one of a surface atom's bonds (the etchant: H₂O; the proton's relay: none; the surface: Si₀.₅Ge₀.₅(100), with OH on each dimer's Si and H on its Ge, on alternate sides of the row; the site: 4; the atom's end groups: (OH); the atom's bonds to the solid: 3; the kind of bond: one to the solid)", "what_changes": "the bond", "here": "to *Ge (a back bond)"}, {"series": "A molecule breaks one of a surface atom's bonds (the etchant: H₂O; the proton's relay: none; the atom's end groups: (OH); the atom's bonds to the solid: 3; the kind of bond: one to the solid)", "what_changes": "the surface and its site, and where an atom has unlike bonds the one that breaks", "here": "Si₀.₅Ge₀.₅(100), with OH on each dimer's Si and H on its Ge, on alternate sides of the row; site 4; (*Ge)₂(*GeH)Si(OH); bond to *Ge (a back bond)"}], "method": {"slab": "The slab was cut from the bulk crystal, with 7 atomic layers and an H-capped back. The lowest 2 layers and their H are held. The best arrangements from annealing with the learned potential PET-MAD-S were at most 0.01 eV lower in DFT. For this record DFT relaxed all but the 32 held atoms of the slab's 84 (Ge₂₈Si₂₈H₂₄O₄), in a periodic cell of 11.07 by 11.07 Å at 90° (1.22 nm²) that is 25 Å high. The cell's sides and the held atoms' places were set beforehand, with our DFT code, another plane-wave PAW code.", "dft": "Plane-wave PAW DFT in VASP 6.6.1, with a cutoff of 500 eV, a 2×2 mesh of k-points shifted from Γ by 0.5 and 0.5 of a step, Gaussian smearing of 0.01 eV and a dipole correction. Each gas is one molecule in a box, at the same cutoff. The PAW datasets are VASP's Ge_GW, Ge_d, H_GW, O_GW_new and Si, whose projectors are applied in real space on slabs. Of an element's two, the one with the d shell as valence is for its atoms in the bonds that the search named, those that leave, those bound to N, O or F before the step, and a gas's. Structures were converged on r²SCAN+rVV10's own forces, to 0.03 eV/Å unless a doubt says otherwise, by our optimiser, in which a learned potential only chooses the next point. Each energy is then a single point from a fresh start, with its total moment held at a whole number. Where a closed shell on a slab had orbitals that polarise easily, or a narrow gap, a start with opposed moments was tried too, and a triplet if that won, if the gap was narrow or, in r²SCAN+rVV10, if one atom had filled and empty levels close together. A molecule with a small gap was tried at other total moments. Other methods began from r²SCAN+rVV10's moments, and on a slab kept an open shell's total. The lowest state is given, and that search can miss a lower one. The values in HSE06-D3(BJ), rev-vdW-DF2 and RPBE are such single points on r²SCAN+rVV10's structures, and not those methods' own minima or saddles. RPBE has no dispersion term, so can put a state that dispersion binds, as it does a large adsorbed molecule, far too high. Short launches in RPBE start each run, seed its spins, and print the charges of r²SCAN+rVV10's orbitals, which they then hold still. Their energies and forces, of which VASP can warn, aren't used. HSE06's exact exchange is on VASP's coarser grid (PRECFOCK = Fast), which by an estimate puts about 1% of such cases off by 0.02 to 0.05 eV, or over 10% of a small value.", "search": "Paths were searched with the potential PET-MAD (PET-MAD-S 1.6, learned from r²SCAN without spin), with D3(BJ) added. From 2 choices of reacting atoms it relaxed 179 poses with the bonds half made, tried to climb from 26 of them to saddles, and drove the bonds from 16 other starts, and found 40 paths, repeats included. 7 of the lowest paths were then tried in DFT. The record gives one that runs downhill from the gas if there is one, and otherwise the lowest, preferring those without side reactions. Each saddle has a negative curvature in DFT, and was followed down on both sides. A lower path, or another reaction altogether, may exist. Any barrier between the gas and the path's start wasn't searched for in DFT. Beside those counts, a second search from 40 new starts, with another learned potential, offered DFT two further paths. The lowest product was also sought by a second search, from new starts.", "clusters": "A value “on a cluster” is the slab's in HSE06-D3(BJ), plus the named method's less HSE06-D3(BJ)'s on H18Ge4O2Si5, which is cut from each structure around the reacting atoms, with H on its 13 cut bonds. A gas is its own cluster. Those runs are PySCF's, all-electron and scalar-relativistic (X2C), with density fitting and no counterpoise correction. The functionals are in x2c-TZVPPall with added diffuse functions, and the VV10 and rVV10 terms are evaluated on densities that were converged without them. Whatever the cluster leaves out, such as most of a molecule's binding by dispersion, stays the hybrid's. As a test of the cut, the change from r²SCAN+rVV10 to HSE06-D3(BJ) in the barrier differs by 0.02 eV between cluster and slab, or 1% of that value. In six steps of deposition, ωB97M-V's values on a cluster lay a mean 0.07 eV (6%) from its values on the whole slab in our DFT code, mostly binding more, and 0.19 eV (25%) for one adsorption.", "zero_point_terms": "They are harmonic, from the vibrations of 14 atoms at and around the reacting bonds, with all the others held. DFT's are from central differences of 0.03 Å, which soften the turning of an X–H, so that a free H₂'s or HF's reads up to about 200i cm⁻¹. "}, "known_errors": ["Where 17 saddles from the same search were set against experiments, mostly for small molecules on silicon and metals, r²SCAN+rVV10's energy from the gas was off by 0.38 eV on average (70% of their mean size), and too low in 16. Against seven measured activation energies of eliminations from silanes, halodisilanes and germanes in the gas, r²SCAN+rVV10 with zero-point terms was off by 0.18 eV on average (8%), and missed our mark on the changes between like reactions (0.28 eV off, or about 100% of their mean size). On those molecules ωB97M-V (7%) and CCSD(T) (5%) met our marks. The highest step of one atom's removal didn't predict the measured activation energies of eight whole etches of Si and SiO₂, and missed our mark. Three of those, all by halogens or their atoms, had a stage for which no path to a stable product was found, and the other five were off by 0.8 eV on average (about 80%). These checks, and any counts of repeated searches, are from calculations in our DFT code, another code. The quickest 26 of 28 steps that were searched afresh in both codes had the same sort of outcome, though in one a search found only a part of the path. Their r²SCAN+rVV10 barriers and other energies differed by a mean 0.018 eV (under 2%), and by at most 0.05 eV but for two reaction energies (0.13 and 0.28 eV), whose searches probably found different products. The other 2 weren't compared.", "In a random 44 steps with a whole barrier, a harder search from another seed moved that by a mean 0.04 eV (3%), and lowered no highest saddle by over 0.05 eV, but in two it found only a barrier 0.3 or 0.5 eV (5 or 48%) higher. Of eight with a partial or stray path, it lowered one by 1.05 eV (75% of those barriers' mean). Of 11 with no barrier, it gave a saddle in one. ", "Energies are electronic ones, extrapolated to no smearing, with no zero-point, thermal or entropy terms and no spin–orbit coupling. They hold for this slab and coverage, and the slab's size wasn't varied for this case."], "doubts": ["The alloy is one random arrangement, with each layer half Ge and every dimer Si–Ge, whereas Ge gathers at a real face."], "reacting_bonds": {"mechanism_searched": "The reacting Si atom gains OH, and the Ge atom from which it parts gains H.", "site_and_mechanism": "directly", "bonds_to_form": ["Si53–O85", "Ge45–H86"], "bonds_to_break": ["O85–H86", "Si53–Ge45"]}, "outcome": "One saddle was found on the path.", "values": [{"quantity": "barrier", "definition": "The energy of the saddle less that of the path's start.", "eV": {"r²SCAN+rVV10": 1.48, "HSE06-D3(BJ)": 1.54, "rev-vdW-DF2": 1.4, "RPBE": 1.53, "ωB97M-V on a cluster": 1.54}, "agreement": "The slab's 3 methods with dispersion span 0.14 eV, or 9% of r²SCAN+rVV10's value.", "zero_point_term_to_add_eV": {"r²SCAN+rVV10": -0.02}}, {"quantity": "saddle's energy from the gas", "definition": "The energy of the saddle less that of the reactants apart. It's negative where the saddle lies below the gas's level.", "eV": {"r²SCAN+rVV10": 0.81, "HSE06-D3(BJ)": 0.92, "rev-vdW-DF2": 0.8, "RPBE": 1.33, "ωB97M-V on a cluster": 0.93}, "agreement": "The slab's 3 methods with dispersion agree on the sign, and span 0.12 eV, or 15% of r²SCAN+rVV10's value. RPBE, without dispersion, has the same sign as r²SCAN+rVV10.", "zero_point_term_to_add_eV": {"r²SCAN+rVV10": 0.07}}, {"quantity": "reverse barrier", "definition": "The energy of the saddle less that of the path's end.", "eV": {"r²SCAN+rVV10": 1.3, "HSE06-D3(BJ)": 1.21, "rev-vdW-DF2": 1.18, "RPBE": 1.24, "ωB97M-V on a cluster": 1.39}, "agreement": "The slab's 3 methods with dispersion span 0.12 eV, or 9% of r²SCAN+rVV10's value.", "zero_point_term_to_add_eV": {"r²SCAN+rVV10": 0.04}}, {"quantity": "adsorption energy", "definition": "The energy of the path's start less that of the reactants apart. It's negative where the gas binds, before it reacts. Only places near the reacting sites were searched.", "eV": {"r²SCAN+rVV10": -0.66, "HSE06-D3(BJ)": -0.62, "rev-vdW-DF2": -0.61, "RPBE": -0.2, "ωB97M-V on a cluster": -0.61}, "agreement": "The slab's 3 methods with dispersion agree on the sign, and span 0.05 eV, or 8% of r²SCAN+rVV10's value. RPBE, without dispersion, has the same sign as r²SCAN+rVV10.", "zero_point_term_to_add_eV": {"r²SCAN+rVV10": 0.09}}, {"quantity": "reaction energy", "definition": "The energy of the path's end less that of the reactants apart. It's negative where the step releases energy. The product is the minimum in which this path ends, and may not be the lowest.", "eV": {"r²SCAN+rVV10": -0.49, "HSE06-D3(BJ)": -0.29, "rev-vdW-DF2": -0.38, "RPBE": 0.1, "ωB97M-V on a cluster": -0.45}, "agreement": "The slab's 3 methods with dispersion agree on the sign, and span 0.20 eV, or 41% of r²SCAN+rVV10's value. RPBE, without dispersion, has the opposite sign to r²SCAN+rVV10.", "zero_point_term_to_add_eV": {"r²SCAN+rVV10": 0.03}}, {"quantity": "reaction energy to the lowest product found", "definition": "The same equation's energy, to the lowest product of a separate search over sites and conformers, which a learned potential proposed and DFT relaxed. No path to that product was calculated. This case's series take this value. Its route or site: directly. In it Ge45 is bonded to H86, Si37, Si40 and Ge52; Si53 is bonded to O85, O79, Ge50 and Ge46; O85 is bonded to H87 and Si53; H86 is bonded to Ge45.", "eV": {"r²SCAN+rVV10": -0.55, "HSE06-D3(BJ)": -0.36, "rev-vdW-DF2": -0.43, "RPBE": 0.05}, "agreement": "The slab's 3 methods with dispersion agree on the sign, and span 0.19 eV, or 35% of r²SCAN+rVV10's value. RPBE, without dispersion, has the opposite sign to r²SCAN+rVV10."}], "rate_constants": {"about": "log₁₀ of rates in s⁻¹ over one saddle at one site, by harmonic transition-state theory. Each takes its method's energies, and r²SCAN+rVV10's quantum vibrations of the atoms that the zero-point terms cover, with those under 50 cm⁻¹ raised to that. The spread is that of the methods with dispersion. It isn't the whole error, since tunnelling, other paths, anharmonic motion and the other atoms' entropy are left out. None is given where a barrier is too low for the theory, or from a molecule that the method binds by under 3kT. They haven't been checked against measurements, and aren't rates of growth or etching.", "tables": [{"of": "From the gas over the saddle. It's for a free site and an ideal gas at 1 Torr, and holds while adsorbed molecules mostly desorb again. None is given where they would mostly fill the site.", "rates": [{"celsius": 25, "log10_per_second": {"r²SCAN+rVV10": -12.8, "HSE06-D3(BJ)": -14.6, "rev-vdW-DF2": -12.5, "RPBE": -21.6, "ωB97M-V on a cluster": -14.9}, "spread_in_decades": 2.4}, {"celsius": 250, "log10_per_second": {"r²SCAN+rVV10": -6.7, "HSE06-D3(BJ)": -7.8, "rev-vdW-DF2": -6.5, "RPBE": -11.7, "ωB97M-V on a cluster": -7.9}, "spread_in_decades": 1.4}, {"celsius": 600, "log10_per_second": {"r²SCAN+rVV10": -3.4, "HSE06-D3(BJ)": -4.0, "rev-vdW-DF2": -3.3, "RPBE": -6.4, "ωB97M-V on a cluster": -4.1}, "spread_in_decades": 0.8}]}, {"of": "From the path's start over the saddle. The molecule can desorb instead, so this doesn't rank gases by how readily they react.", "rates": [{"celsius": 25, "log10_per_second": {"r²SCAN+rVV10": -12.7, "HSE06-D3(BJ)": -13.8, "rev-vdW-DF2": -11.5, "RPBE": -13.6, "ωB97M-V on a cluster": -13.7}, "spread_in_decades": 2.3}, {"celsius": 250, "log10_per_second": {"r²SCAN+rVV10": -2.3, "HSE06-D3(BJ)": -2.9, "rev-vdW-DF2": -1.6, "RPBE": null, "ωB97M-V on a cluster": -2.9}, "spread_in_decades": 1.3}, {"celsius": 600, "log10_per_second": {"r²SCAN+rVV10": 3.2, "HSE06-D3(BJ)": 2.9, "rev-vdW-DF2": 3.6, "RPBE": null, "ωB97M-V on a cluster": 2.9}, "spread_in_decades": 0.7}]}, {"of": "Backwards from the path's end over the saddle.", "rates": [{"celsius": 25, "log10_per_second": {"r²SCAN+rVV10": -10.0, "HSE06-D3(BJ)": -8.6, "rev-vdW-DF2": -8.0, "RPBE": -9.0, "ωB97M-V on a cluster": -11.5}, "spread_in_decades": 3.5}, {"celsius": 250, "log10_per_second": {"r²SCAN+rVV10": -0.2, "HSE06-D3(BJ)": 0.6, "rev-vdW-DF2": 0.9, "RPBE": 0.4, "ωB97M-V on a cluster": -1.1}, "spread_in_decades": 2.0}, {"celsius": 600, "log10_per_second": {"r²SCAN+rVV10": 5.0, "HSE06-D3(BJ)": 5.5, "rev-vdW-DF2": 5.7, "RPBE": 5.3, "ωB97M-V on a cluster": 4.5}, "spread_in_decades": 1.2}]}]}, "states": {"about": "All of these are r²SCAN+rVV10's, unless a key names another method. An atom's number is its place in the cell, and a bonded neighbour is any atom within about 1.3 times the sum of the covalent radii, which at a saddle can be a mere contact. Energies count from the surface before the step, with any arriving gas far away. An imaginary wavenumber is from DFT's curvature along a direction that the optimiser's model gave, so its size is roughly a lower limit. Stiff vibrations are the harmonic ones above 1300 cm⁻¹, of the atoms around the reacting bonds alone. A slab's gap and edges are those of the whole thin slab at its k-points, surface states and underside included, so they aren't the material's own. Those points omit Γ, so they can overstate even the slab's gap, and serve only to compare states. Where a molecule has no bound empty level, its LUMO is a state of its box. The dipole is the whole cell's, and is positive where its positive end is on top. Bader's charges are left out where their basins were doubtful, and on a slab with covalent bonds between like atoms, where their signs can mislead. Hirshfeld's are on another scale, and are usually several times smaller. ", "in_order": [{"state": "the surface before the step", "is": "a minimum", "lengths_Å": {"Si53–Ge45": 2.39}, "stiff_vibrations_per_cm": [2058, 2065, 3805], "bonded_neighbours_Å": {"Ge45": "Si53 2.39, Si37 2.41, Si40 2.44, Ge52 2.45", "Si53": "O79 1.66, Ge46 2.38, Ge45 2.39, Ge50 2.46"}, "hirshfeld_charges_e": {"Ge45": -0.01, "Si53": 0.18}, "gap_eV": {"r²SCAN+rVV10": 1.49, "HSE06-D3(BJ)": 1.89}, "band_edges_from_the_vacuum_eV": {"r²SCAN+rVV10": {"highest_filled": -4.72, "lowest_empty": -3.23}, "HSE06-D3(BJ)": {"highest_filled": -4.99, "lowest_empty": -3.1}}, "dipole_e_Å": 0.22}, {"state": "the arriving gas", "is": "a molecule of H₂O", "lengths_Å": {"O85–H86": 0.96}, "stiff_vibrations_per_cm": [1629, 3778, 3882], "bonded_neighbours_Å": {"O85": "H86 0.96, H87 0.96", "H86": "O85 0.96"}, "hirshfeld_charges_e": {"O85": -0.31, "H86": 0.15}, "homo_lumo_gap_eV": {"r²SCAN+rVV10": 7.19, "HSE06-D3(BJ)": 7.95}}, {"state": "the path's start", "is": "a minimum", "energy_eV": -0.66, "lengths_Å": {"Si53–O85": 3.84, "Ge45–H86": 3.37, "O85–H86": 0.97, "Si53–Ge45": 2.39}, "stiff_vibrations_per_cm": [1647, 1989, 2059, 3630, 3724, 3788], "bonded_neighbours_Å": {"Ge45": "Si53 2.39, Si37 2.41, Si40 2.44, Ge52 2.46", "Si53": "O79 1.68, Ge46 2.38, Ge45 2.39, Ge50 2.47", "O85": "H86 0.97, H87 0.97", "H86": "O85 0.97"}, "hirshfeld_charges_e": {"Ge45": -0.02, "Si53": 0.17, "O85": -0.25, "H86": 0.12}, "gap_eV": {"r²SCAN+rVV10": 1.49, "HSE06-D3(BJ)": 1.9}, "dipole_e_Å": 0.15}, {"state": "the saddle", "is": "a saddle", "energy_eV": 0.81, "lengths_Å": {"Si53–O85": 1.84, "Ge45–H86": 2.15, "O85–H86": 1.02, "Si53–Ge45": 3.14}, "angles_deg": {"H86–O85–Si53": 101, "Ge45–Si53–O85": 69, "O85–H86–Ge45": 143, "Si53–Ge45–H86": 46}, "stiff_vibrations_per_cm": [1367, 1990, 2062, 2668, 3671, 3704], "bonded_neighbours_Å": {"Ge45": "Si37 2.40, Si40 2.44, Ge52 2.48", "Si53": "O79 1.67, O85 1.84, Ge46 2.40, Ge50 2.42", "O85": "H87 0.97, H86 1.02, Si53 1.84", "H86": "O85 1.02"}, "hirshfeld_charges_e": {"Ge45": -0.09, "Si53": 0.27, "O85": -0.13, "H86": 0.11}, "gap_eV": {"r²SCAN+rVV10": 1.26, "HSE06-D3(BJ)": 1.61}, "dipole_e_Å": 0.45}, {"state": "the path's end", "is": "a minimum", "energy_eV": -0.49, "lengths_Å": {"Si53–O85": 1.65, "Ge45–H86": 1.54, "O85–H86": 2.34, "Si53–Ge45": 3.73}, "stiff_vibrations_per_cm": [2063, 2065, 2082, 3648, 3800], "bonded_neighbours_Å": {"Ge45": "H86 1.54, Si37 2.38, Si40 2.40, Ge52 2.43", "Si53": "O85 1.65, O79 1.65, Ge50 2.43, Ge46 2.47", "O85": "H87 0.96, Si53 1.65", "H86": "Ge45 1.54"}, "hirshfeld_charges_e": {"Ge45": 0.04, "Si53": 0.32, "O85": -0.29, "H86": -0.07}, "gap_eV": {"r²SCAN+rVV10": 1.59, "HSE06-D3(BJ)": 1.99}, "dipole_e_Å": 0.21}]}, "structures": {"about": "Positions in Å of the reacting groups and the atoms that hold them, with the vacuum along +z. The minima and saddles are r²SCAN+rVV10's. The slab is periodic in its plane, so two bonded atoms may be printed a cell apart.", "the path's start": "Si37 8.29 5.54 12.37; Si40 11.11 2.76 12.58; Ge45 9.64 4.22 13.87; Ge46 12.37 6.98 13.92; Ge50 8.81 7.77 15.13; Ge52 7.73 3.35 15.15; Si53 10.55 6.03 15.12; O79 10.96 5.47 16.65; O85 10.87 2.64 16.90; H86 9.90 2.73 16.88; H87 11.18 3.56 16.90", "the saddle": "Si37 8.34 5.52 12.41; Si40 11.06 2.77 12.58; Ge45 9.79 4.35 13.93; Ge46 12.38 7.01 14.00; Ge50 8.63 7.94 15.14; Ge52 7.85 3.34 15.09; Si53 10.69 6.79 15.69; O79 11.13 7.60 17.08; O85 10.72 5.23 16.67; H86 10.32 4.57 16.00; H87 10.23 5.27 17.51", "the path's end": "Si37 8.29 5.55 12.35; Si40 11.11 2.71 12.50; Ge45 9.62 4.13 13.73; Ge46 12.31 7.02 14.13; Ge50 8.66 7.97 15.20; Ge52 7.83 3.33 15.17; Si53 10.69 6.89 15.99; O79 11.17 7.92 17.19; O85 10.61 5.46 16.80; H86 10.57 5.07 14.49; H87 10.63 5.59 17.75"}, "run_times": ["search for the step's paths with the learned potential PET-MAD and D3(BJ) (87 atoms): 3,039 s on 16 vCPUs (AMD EPYC).", "starts for a second search with the learned potential PET-MAD and D3(BJ) (87 atoms): 288 s on 8 vCPUs (AMD EPYC).", "searches for saddles and their ends with a learned potential, and not DFT (87 atoms): 46 s on one shared H100.", "single points on a second search's paths with the learned potential PET-MAD and D3(BJ) (87 atoms): 138 s on 4 vCPUs (AMD EPYC).", "search for the lowest product with the learned potential PET-MAD and D3(BJ) (87 atoms): 483 s on 16 vCPUs (AMD EPYC).", "first guesses at the step's saddles with the learned potential PET-MAD and D3(BJ) (87 atoms): 231 s on 16 vCPUs (Intel Xeon).", "relaxations with a learned potential, and not DFT (87 atoms): 22 s on one shared H100.", "checks of the proposed structures with the learned potential PET-MAD and D3(BJ) (87 atoms): 13 s on 8 vCPUs (AMD EPYC).", "single points of a molecule or a capped cluster in HSE06-D3(BJ), ωB97M-V, r²SCAN+rVV10, in a triple-zeta basis, in PySCF, 4 runs (26 to 29 atoms): 331 to 444 s each on 16 vCPUs (AMD EPYC, Intel Xeon).", "single points of a molecule or a capped cluster in HSE06-D3(BJ), ωB97M-V, r²SCAN+rVV10, in a triple-zeta basis, in PySCF (3 atoms): 12 s on 8 vCPUs (AMD EPYC)."]}